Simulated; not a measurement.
{"property": "core-level binding energies and their shifts (XPS)", "surface": "bare Cu₂O(111)", "species": "Mo(CO)6 (hexacarbonylmolybdenum), adsorbed whole. 1 of its C is bonded to 2 Cu and 1 O of the surface; 1 of its C is bonded to 1 Cu of the surface; its Mo is bonded to 2 Cu of the surface; 1 of its O is bonded to 2 Cu of the surface. Within the slab 1 Cu–O bond opened.", "structure_from": "r²SCAN+rVV10 in our DFT code relaxed it, after a search with a learned potential. It's the lowest structure found in which the adsorbate stays whole, and its reactions, which may lead lower, weren't searched for. In that functional it lies at -1.41 eV from the clean slab and the free adsorbate.", "series": ["Core levels after adsorption of compounds of Mo on bare Cu₂O(111), changing the ligands", "Core levels after adsorption of Mo(CO)6 on bare oxides, changing the oxide"], "slab": "The slab was cut from the bulk crystal, with 4 trilayers, of which the lowest 2 are held. Its back is bare and relaxed. Here its cell has 38 O, 64 Cu, Mo and 6 C in all, on 1.24 nm², which makes 0.81 of the added species per nm². This is the stoichiometric face, whose singly bonded Cu have sunk sideways, 1.6 Å from their sites, and move easily. A face without them may be more stable, and wasn't tried. The clean face is metastable, as a rearranged form of a slab of 96 atoms lies about 0.1 eV lower in r²SCAN+rVV10.", "definition": "A binding energy is the energy that takes one electron out of that atom's core shell, with the other electrons relaxed and the nuclei held, as in the main line of an X-ray photoelectron spectrum (XPS). It counts from the clean face's vacuum level, with the substrate's own lines held where they are on the clean face, as spectra are aligned in practice. A measured spectrum counts from the sample's Fermi level, and so lies several eV lower, so it's the distances between the lines here, the substrate's included, that compare with one. A shift is this line less the other, so that a positive one is a higher binding energy. Its initial-state part is the change in the depth of the shell's Kohn–Sham level without a hole, and its final-state part is the rest, which is negative where the hole is better screened. Satellites, multiplets and vibrations are left out.", "method": "Plane-wave PAW DFT in VASP 6.6.1, in r²SCAN, HSE06 and PBEsol, all on that one structure, with a cutoff of 450 eV, real-space projectors, Gaussian smearing of 0.05 eV, the Γ point, and the Coulomb kernel cut off across the vacuum. The PAW files are O, Cu, Mo_sv and C. Each energy is the difference of two self-consistent total energies, with and without the hole (ΔSCF). The hole is spherical and has no spin, and the rest of the core is frozen. The runs have no spin. The electron leaves the slab. Our own classical correction turns the thin slab, with a hole in every cell, into a thick solid with one hole. It treats the hole as a charge in a layered dielectric (after Komsa and Pasquarello, Phys. Rev. Lett. 110, 095505, 2013), whose permittivity is the slab's own answer to a field in r²SCAN. With a hole the bands' fillings are held, with few or no empty bands, so VASP's warnings of too few bands and of their order are expected. The energy is minimised until a step gains under 3 meV, or for at most 16 steps (twice, if those still gain over 30), in PBEsol from the ground state's orbitals, and then in each other functional from the last one's. That aims at the state which grows out of the ground state, though where the hole pulls an empty level down, electrons can drift into it. Charges are Bader's, from critic2, and count the hole's own. They're only a rough guide to a shift, since a hole makes its atom's basin swell, and the border between two atoms of one element moves easily. So a species' gain of Bader electrons overstates what the hole draws from the slab, most of all where its atom is bonded to the surface. A bond here is a distance within about 0.4 Å of the sum of two covalent radii.", "scale": "", "known_errors": "Our lab check was on OH, water and small molecules on oxides, half of them on TiO₂. r²SCAN missed 14 measured shifts between two lines of one element in one sample by 0.30 eV on average, or 11% of their mean size (HSE06 by 0.31 eV and PBEsol by 0.29 eV), and by 1.1 at most, and had the right sign in 14 of the 14 of 0.2 eV or more. It missed 4 distances between lines of unlike elements by 0.34 eV on average, or 0.16% (HSE06 by 0.26 eV and PBEsol by 0.53 eV), and by 0.5 at most. That met our own marks. It had no case like this one, with such a species on this sort of substrate, so these values' errors may be larger. A transition metal's own line in a compound is less sure: r²SCAN missed 6 measured shifts of Ti, Cr, Fe and Co between gases by 0.45 eV on average, or 18% (HSE06 by 0.30 eV). The scale of Mo and Cu is set in a metallic crystal, and carries over to other materials less well. On such scales r²SCAN's binding energies of gases were off from measurements by -0.1 to +0.1 eV for Sn, -1.2 to -0.3 eV for Ti, -1.1 to -0.3 eV for Cr, +0.3 to +0.4 eV for Fe and +0.2 to +0.9 eV for Co (at most 0.3%), and no other element was tested. A distance between such a line and another element's has that error too, and shifts between like compounds should be surer. On the molecules by which we chose the PAW files, r²SCAN's shifts differed on average from those of all-electron PySCF, whose whole core relaxes, by 0.17 eV for Mo (3%; 4 molecules; 0.04 eV in the final-state part alone), 0.03 eV for O (2%; 8 molecules; 0.05 eV in the final-state part alone), 0.05 eV for C (1%; 10 molecules; 0.03 eV in the final-state part alone) and 0.09 eV for Cu (16%; 3 molecules; 0.10 eV in the final-state part alone). In tests on a few insulators and semiconductors, a line moved by 0.03 eV on average and 0.16 at most with the holes twice as far apart, at the same coverage (21 holes, in PBEsol); by 0.03 eV on average and 0.10 at most with a thicker slab (9 holes, in PBEsol); by 0.01 eV on average and 0.08 at most with a finer k-mesh (15 holes, in PBEsol); by 0.03 eV on average and 0.13 at most with a cutoff of 600 eV and exact projectors (9 holes, in r²SCAN). Between our thin slabs of one compound, the distance of the substrate's own lines from each other varies by up to about 0.4 eV (0.7 in SrTiO₃). No shift of a surface species from a free molecule was checked against measurements, and such a one also has the error of the face's vacuum level. The lines are for this coverage, and include the field of the species in the other cells. In three PBEsol tests outside metals, a quarter of the coverage moved a line by 0.14 to 0.37 eV, or 14 to 27% of the species' change to the vacuum level. A line also depends on its structure: bonds 0.02 Å shorter moved one molecule's Hf 4f by 0.22 eV.", "doubts_on_the_structure": ["It counts as whole, but has 1 Mo–C bond stretched by over 18%, and so has gone part of the way to a reaction.", "Its slab is in a rearranged form, 0.1 eV below that of the clean face whose lines are given here, and its energy counts from that lower one."], "not_calculated": "The lines of 1 further sort of atom in or beside the species.", "substrate": {"about": "Its own lines are of a hole on one atom near the clean slab's middle, which is only 4 Å under its outermost atoms, moved by their initial-state shifts to the mean of that element's atoms there.", "binding_energy_eV": {"Cu 2p3/2": {"r²SCAN": 937.39, "HSE06": 937.46, "PBEsol": 937.4}, "O 1s": {"r²SCAN": 535.73, "HSE06": 535.67, "PBEsol": 536.01}}, "standard_deviation_of_those_atoms'_levels_in_r²SCAN_eV": {"Cu": 0.1, "O": 0.0}, "electronic_permittivity_in_the_slab's_middle_in_r²SCAN": 10.4, "change_of_the_vacuum_level_from_the_clean_face's_in_r²SCAN_eV": -0.04}, "lines": [{"line": "Mo 3d5/2", "atom": "Mo1", "which_is": "Mo in Mo(CO)6, bonded to 6 C, and to 2 Cu of the surface", "atoms_like_it_with_itself": 1, "bond_lengths_ang": {"C": [2.0, 2.04, 2.05, 2.06, 2.09, 2.43], "surface Cu": [2.77, 2.91]}, "height_over_the_clean_face's_outermost_heavy_atom_ang": 1.8, "doubt": "Its energy was slow to settle, probably as electrons drifted into a level that the hole pulls down. So every functional's value may include some or all of that transfer, and a measured line may be split, or lie higher. ", "binding_energy_eV": {"r²SCAN": 233.83, "HSE06": 234.12, "PBEsol": 233.74}, "shifts": [{"from": "free Mo(CO)6's Mo bonded to 6 C", "eV": {"r²SCAN": -1.01, "HSE06": -0.73, "PBEsol": -1.05}, "initial-state_part_in_r²SCAN_eV": 0.73, "final-state_part_in_r²SCAN_eV": -1.74}], "in_r²SCAN": {"bader_charge_without_and_with_the_hole_e": [1.34, 1.03], "species'_gain_of_bader_electrons_with_the_hole": 0.45, "correction_for_the_hole's_images_already_included_eV": 2.61}}, {"line": "O 1s", "atom": "O2", "which_is": "O in Mo(CO)6, bonded to C, and to 2 Cu of the surface", "atoms_like_it_with_itself": 1, "bond_lengths_ang": {"C": [1.27], "surface Cu": [2.02, 2.34]}, "height_over_the_clean_face's_outermost_heavy_atom_ang": 0.3, "doubt": "Its energy was slow to settle, probably as electrons drifted into a level that the hole pulls down. So every functional's value may include some or all of that transfer, and a measured line may be split, or lie higher. ", "binding_energy_eV": {"r²SCAN": 536.47, "HSE06": 536.56, "PBEsol": 536.59}, "shifts": [{"from": "the substrate's own line", "eV": {"r²SCAN": 0.73, "HSE06": 0.89, "PBEsol": 0.58}, "initial-state_part_in_r²SCAN_eV": 0.11, "final-state_part_in_r²SCAN_eV": 0.62}, {"from": "free Mo(CO)6's O bonded to C", "eV": {"r²SCAN": -3.32, "HSE06": -3.23, "PBEsol": -3.2}, "initial-state_part_in_r²SCAN_eV": -1.25, "final-state_part_in_r²SCAN_eV": -2.07}], "in_r²SCAN": {"bader_charge_without_and_with_the_hole_e": [-1.19, -0.75], "species'_gain_of_bader_electrons_with_the_hole": 0.43, "correction_for_the_hole's_images_already_included_eV": 2.4}}, {"line": "C 1s", "atom": "C3", "which_is": "C in Mo(CO)6, bonded to O and Mo, and to O and 2 Cu of the surface", "atoms_like_it_with_itself": 1, "bond_lengths_ang": {"O": [1.27], "Mo": [2.43], "surface O": [1.32], "surface Cu": [2.0, 2.34]}, "height_over_the_clean_face's_outermost_heavy_atom_ang": 0.3, "doubt": "Its energy was slow to settle, probably as electrons drifted into a level that the hole pulls down. So every functional's value may include some or all of that transfer, and a measured line may be split, or lie higher. ", "binding_energy_eV": {"r²SCAN": 292.24, "HSE06": 292.83, "PBEsol": 292.37}, "shifts": [{"from": "free Mo(CO)6's C bonded to O and Mo", "eV": {"r²SCAN": -1.16, "HSE06": -0.94, "PBEsol": -1.04}, "initial-state_part_in_r²SCAN_eV": 1.18, "final-state_part_in_r²SCAN_eV": -2.34}], "in_r²SCAN": {"bader_charge_without_and_with_the_hole_e": [1.21, 0.27], "species'_gain_of_bader_electrons_with_the_hole": 1.08, "correction_for_the_hole's_images_already_included_eV": 2.39}}, {"line": "C 1s", "atom": "C4", "which_is": "C in Mo(CO)6, bonded to O and Mo, and to Cu of the surface", "atoms_like_it_with_itself": 1, "bond_lengths_ang": {"O": [1.16], "Mo": [2.09], "surface Cu": [1.98]}, "height_over_the_clean_face's_outermost_heavy_atom_ang": 1.4, "doubt": "Its energy was slow to settle, probably as electrons drifted into a level that the hole pulls down. So every functional's value may include some or all of that transfer, and a measured line may be split, or lie higher. ", "binding_energy_eV": {"r²SCAN": 291.51, "HSE06": 292.24, "PBEsol": 291.64}, "shifts": [{"from": "free Mo(CO)6's C bonded to O and Mo", "eV": {"r²SCAN": -1.88, "HSE06": -1.53, "PBEsol": -1.76}, "initial-state_part_in_r²SCAN_eV": 0.42, "final-state_part_in_r²SCAN_eV": -2.3}], "in_r²SCAN": {"bader_charge_without_and_with_the_hole_e": [0.76, 0.13], "species'_gain_of_bader_electrons_with_the_hole": 0.58, "correction_for_the_hole's_images_already_included_eV": 2.44}}, {"line": "O 1s", "atom": "O5", "which_is": "O in Mo(CO)6, bonded to C", "atoms_like_it_with_itself": 5, "bond_lengths_ang": {"C": [1.14]}, "height_over_the_clean_face's_outermost_heavy_atom_ang": 2.0, "doubt": "Its energy was slow to settle, probably as electrons drifted into a level that the hole pulls down. So every functional's value may include some or all of that transfer, and a measured line may be split, or lie higher. ", "binding_energy_eV": {"r²SCAN": 538.35, "HSE06": 538.61, "PBEsol": 538.33}, "shifts": [{"from": "the substrate's own line", "eV": {"r²SCAN": 2.62, "HSE06": 2.94, "PBEsol": 2.32}, "initial-state_part_in_r²SCAN_eV": 1.58, "final-state_part_in_r²SCAN_eV": 1.04}, {"from": "free Mo(CO)6's O bonded to C", "eV": {"r²SCAN": -1.44, "HSE06": -1.18, "PBEsol": -1.47}, "initial-state_part_in_r²SCAN_eV": 0.22, "final-state_part_in_r²SCAN_eV": -1.66}], "in_r²SCAN": {"bader_charge_without_and_with_the_hole_e": [-1.14, -0.7], "species'_gain_of_bader_electrons_with_the_hole": 0.35, "range_of_the_like_atoms'_initial-state_shifts_from_this_one_eV": [-0.25, 0.19], "correction_for_the_hole's_images_already_included_eV": 2.6}}, {"line": "C 1s", "atom": "C6", "which_is": "C in Mo(CO)6, bonded to O and Mo", "atoms_like_it_with_itself": 4, "bond_lengths_ang": {"O": [1.14], "Mo": [2.06]}, "height_over_the_clean_face's_outermost_heavy_atom_ang": 1.9, "doubt": "Its energy was slow to settle, probably as electrons drifted into a level that the hole pulls down. So every functional's value may include some or all of that transfer, and a measured line may be split, or lie higher. ", "binding_energy_eV": {"r²SCAN": 291.84, "HSE06": 292.54, "PBEsol": 291.9}, "shifts": [{"from": "free Mo(CO)6's C bonded to O and Mo", "eV": {"r²SCAN": -1.56, "HSE06": -1.22, "PBEsol": -1.51}, "initial-state_part_in_r²SCAN_eV": 0.27, "final-state_part_in_r²SCAN_eV": -1.83}], "in_r²SCAN": {"bader_charge_without_and_with_the_hole_e": [0.88, 0.3], "species'_gain_of_bader_electrons_with_the_hole": 0.46, "range_of_the_like_atoms'_initial-state_shifts_from_this_one_eV": [0.0, 0.26], "correction_for_the_hole's_images_already_included_eV": 2.55}}, {"line": "Cu 2p3/2", "atom": "Cu7", "which_is": "surface Cu bonded to O, and to C, O and Mo of the species", "atoms_like_it_with_itself": 1, "bond_lengths_ang": {"O": [1.91], "species C": [2.0], "species O": [2.34], "species Mo": [2.77]}, "height_over_the_clean_face's_outermost_heavy_atom_ang": -0.7, "binding_energy_eV": {"r²SCAN": 938.08, "HSE06": 938.21, "PBEsol": 938.06}, "shifts": [{"from": "the substrate's own line", "eV": {"r²SCAN": 0.68, "HSE06": 0.75, "PBEsol": 0.67}, "initial-state_part_in_r²SCAN_eV": 0.54, "final-state_part_in_r²SCAN_eV": 0.14}], "in_r²SCAN": {"bader_charge_without_and_with_the_hole_e": [0.45, 0.95], "correction_for_the_hole's_images_already_included_eV": 2.36}}, {"line": "O 1s", "atom": "O8", "which_is": "surface O bonded to 2 Cu, and to C of the species", "atoms_like_it_with_itself": 1, "bond_lengths_ang": {"Cu": [1.83, 2.11], "species C": [1.32]}, "height_over_the_clean_face's_outermost_heavy_atom_ang": 0.1, "doubt": "Its energy was slow to settle, probably as electrons drifted into a level that the hole pulls down. So every functional's value may include some or all of that transfer, and a measured line may be split, or lie higher. ", "binding_energy_eV": {"r²SCAN": 536.92, "HSE06": 537.01, "PBEsol": 537.07}, "shifts": [{"from": "the substrate's own line", "eV": {"r²SCAN": 1.19, "HSE06": 1.34, "PBEsol": 1.06}, "initial-state_part_in_r²SCAN_eV": 0.49, "final-state_part_in_r²SCAN_eV": 0.7}], "in_r²SCAN": {"bader_charge_without_and_with_the_hole_e": [-1.18, -0.75], "correction_for_the_hole's_images_already_included_eV": 2.4}}, {"line": "Cu 2p3/2", "atom": "Cu9", "which_is": "surface Cu bonded to 2 O, and to C and Mo of the species", "atoms_like_it_with_itself": 1, "bond_lengths_ang": {"O": [1.91, 2.11], "species C": [2.34], "species Mo": [2.91]}, "height_over_the_clean_face's_outermost_heavy_atom_ang": -0.8, "binding_energy_eV": {"r²SCAN": 937.53, "HSE06": 937.66, "PBEsol": 937.53}, "shifts": [{"from": "the substrate's own line", "eV": {"r²SCAN": 0.14, "HSE06": 0.2, "PBEsol": 0.14}, "initial-state_part_in_r²SCAN_eV": -0.13, "final-state_part_in_r²SCAN_eV": 0.27}], "in_r²SCAN": {"bader_charge_without_and_with_the_hole_e": [0.51, 1.01], "correction_for_the_hole's_images_already_included_eV": 2.35}}, {"line": "Cu 2p3/2", "atom": "Cu10", "which_is": "surface Cu bonded to O, and to C of the species", "atoms_like_it_with_itself": 1, "bond_lengths_ang": {"O": [1.91], "species C": [1.98]}, "height_over_the_clean_face's_outermost_heavy_atom_ang": -0.5, "doubt": "Its energy was slow to settle, probably as electrons drifted into a level that the hole pulls down. So every functional's value may include some or all of that transfer, and a measured line may be split, or lie higher. ", "binding_energy_eV": {"r²SCAN": 938.33, "HSE06": 938.46, "PBEsol": 938.28}, "shifts": [{"from": "the substrate's own line", "eV": {"r²SCAN": 0.93, "HSE06": 1.0, "PBEsol": 0.89}, "initial-state_part_in_r²SCAN_eV": 0.83, "final-state_part_in_r²SCAN_eV": 0.1}], "in_r²SCAN": {"bader_charge_without_and_with_the_hole_e": [0.45, 0.93], "correction_for_the_hole's_images_already_included_eV": 2.39}}], "agreement_of_the_functionals": {"shifts_whose_sign_they_agree_on": 12, "shifts_whose_sign_they_disagree_on": 0, "their_mean_span": "0.26 eV, or 19% of the shifts' mean size"}, "clean_face's_top_atoms'_binding_energies_in_r²SCAN_eV": ["O bonded to 3 Cu, 0.0 Å deep: 535.11", "Cu bonded to 2 O, 0.7 Å deep: 937.66", "O bonded to 4 Cu, 1.1 Å deep: 536.13", "Cu bonded to O, 1.2 Å deep: 937.54", "O bonded to 4 Cu, 2.5 Å deep: 535.58"], "structure": {"about": "In Å, with z along the outward normal. The atoms with lines are numbered, and the rest of the species and the slab's nearest atoms follow.", "cell_ang": [[11.965, 0.0, 0.0], [-5.982, 10.362, 0.0], [0.0, 0.0, 24.0]], "atoms": ["Mo1 0.00 0.00 0.00", "O2 -1.60 -2.47 -1.48", "C3 -1.55 -1.21 -1.43", "C4 1.51 1.40 -0.34", "O5 -2.10 2.39 0.20", "C6 1.27 -1.62 0.07", "Cu7 0.17 -1.29 -2.45", "O8 -2.59 -0.46 -1.72", "Cu9 -1.12 0.79 -2.57", "Cu10 1.31 0.95 -2.26", "C -1.36 -1.04 1.11", "O -2.11 -1.57 1.78", "O 1.95 -2.53 0.23", "C -1.34 1.55 0.05", "C 0.67 0.50 1.81", "O 1.06 0.78 2.85", "O 2.30 2.22 -0.09", "Cu -4.07 -1.33 -2.38", "O 1.54 1.36 -4.12", "O -1.56 2.63 -2.86", "O 1.61 -2.48 -2.87", "Cu -2.78 -3.50 -2.75", "Cu 0.11 0.39 -4.80", "Cu 2.86 -1.17 -2.55", "O 3.91 0.09 -1.76", "Cu 1.56 -2.33 -4.69", "Cu -2.83 0.37 -4.92", "Cu 4.14 1.75 -2.38", "Cu -1.46 2.84 -4.68", "Cu -3.06 3.59 -2.41", "Cu -1.36 -2.20 -4.91", "O -1.50 -3.88 -4.20", "Cu -0.23 3.80 -2.39", "Cu 3.01 0.55 -4.90", "Cu 2.59 4.35 -2.45", "Cu 1.69 -4.29 -2.50", "O -1.34 -0.49 -5.57", "O 1.05 4.85 -1.67", "Cu 1.48 3.07 -4.85", "O -4.33 1.19 -4.27"]}, "run_times": ["the ground state of a slab in VASP, in PBEsol and then r²SCAN and then HSE06, with its answer to a field (109 atoms): 5,274 s on 16 vCPUs (AMD EPYC).", "a core hole of a slab in VASP, in PBEsol and then r²SCAN and then HSE06, 10 runs (109 atoms): 2,027 to 5,282 s each on 16 vCPUs (AMD EPYC, Intel Xeon)."]}